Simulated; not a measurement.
{"formula": "AgBiP2Se6", "space_group": "R-3", "property": "relaxed structure and ground state", "method": {"name": "SCAN", "program": "VASP 6.6.1", "in_general": "The crystal is relaxed with density functional theory in VASP, a plane-wave PAW code, using SCAN, a meta-GGA functional, with spin. DFT starts from a learned potential's guess (PET-MAD or PET-OMat) where that lies near the starting structure, and from the starting structure too where the guess goes far. A few collinear magnetic orders are tried wherever a moment survives, and the relaxation keeps the starting symmetry unless such an order lowers it. All this is at 0 K, for perfectly ordered crystals, without zero-point energy, spin–orbit coupling, a Hubbard U or long-range dispersion forces. VASP gives the energies, forces and stresses, and our own optimiser moves the atoms and the cell, with the stress corrected for the finite cutoff.", "caveats": ["Spin–orbit coupling, which is left out, may narrow or close this gap. In our tests on 266 insulators with bismuth, pooled over methods from PBE and r²SCAN to hybrids and G₀W₀, it took 0.45 eV off the gap in the median, and up to 1.7."]}, "structure": {"cell": {"a": 6.692, "c": 41.218}, "sites": [["Ag", "6c", 0, 0, 0.0929], ["Bi", "6c", 0, 0, 0.4128], ["P", "6c", 0, 0, 0.2233], ["P", "6c", 0, 0, 0.278], ["Se", "18f", -0.0021, 0.3719, 0.6262], ["Se", "18f", 0.0137, 0.6491, 0.8731]], "relaxed_in": "SCAN", "starting_structure": "a measured one from the Crystallography Open Database", "before_relaxation": {"space_group": "R-3", "cell": {"a": 6.652, "c": 39.615}, "sites": [["Ag", "6c", 0, 0, 0.0944], ["Bi", "6c", 0, 0, 0.412], ["P", "6c", 0, 0, 0.2221], ["P", "6c", 0, 0, 0.279], ["Se", "18f", 0.0012, 0.3761, 0.6278], ["Se", "18f", 0.0098, 0.6437, 0.8712]]}}, "values": {"volume_Å3_per_atom": 26.64, "density_g_per_cm3": 5.31, "formation_energy_eV_per_atom": -0.19, "band_gap_eV": 1.64, "least_direct_gap_eV": 1.74, "magnetic_order": "none"}, "measured": ["Measured at an unlisted temperature: a = 6.652 Å and c = 39.615 Å (Gave et al., Inorganic Chemistry, 2005; COD 4327327). The relaxed volume is 5.3% larger. In the measured cell, the relaxed fractional coordinates put every atom within 0.09 Å of its measured place."], "notes_on_the_results": {"notes": ["Relaxed AgBiP₂Se₆: space group R-3, 20 atoms in the primitive cell, 26.64 Å³ per atom, 5.31 g/cm³", "Neighbours: Ag has 6 Se (3 at 2.78 and 3 at 3.03 Å) [AgSe₆ octahedron, angles 75 to 98°]. Bi has 6 Se (3 at 2.96 and 3 at 2.97 Å) [BiSe₆ octahedron, angles 81 to 95°]. P1 has 3 Se at 2.20 Å and 1 P at 2.25 Å. P2 has 3 Se at 2.19 Å and 1 P at 2.25 Å. Se1 has 1 P at 2.19 Å, 1 Bi at 2.97 Å and 1 Ag at 3.03 Å. Se2 has 1 P at 2.20 Å, 1 Ag at 2.78 Å and 1 Bi at 2.96 Å. The shortest Ag–Bi distance is 3.90 Å.", "The strongest bonds, judged by their lengths, form layers, and the shortest contact between those is Se–Se at 3.95 Å.", "DFT ends in this structure both from the starting structure and from a learned potential's guess.", "Formation energy: −0.190 eV per atom, from fcc Ag (space group Fm-3m), rhombohedral Bi (space group R-3m), black P (space group Cmce; measured enthalpies usually start from red P or else from white P, which lies higher) and trigonal Se (space group P3_121).", "Magnetism: no moments survive from a start with parallel spins.", "Band gap (SCAN): 1.64 eV, indirect, from a point near k = (0.13, 0.13, 0) to Γ. At their nearest, the two edges' k-points lie 0.25 Å⁻¹ apart. The least direct gap is 1.74 eV, at Γ. Spin–orbit coupling, which is left out, may narrow or close this gap. In our tests on 266 insulators with bismuth, pooled over methods from PBE and r²SCAN to hybrids and G₀W₀, it took 0.45 eV off the gap in the median, and up to 1.7. Here k is in the reciprocal axes of the conventional cell."]}, "run_times": {"this_calculation": ["VASP, SCAN single point, 2 runs (20 atoms, 16 k-points, spin-polarised, light settings): 5.2 to 5.5 min each on 4 vCPUs (Intel Xeon).", "The learned potential PET-OMat, finite-difference Hessian to precondition DFT's relaxation, 4 runs (20 atoms): 8 to 10 s each on 4 vCPUs (AMD EPYC), summing to 36 s.", "VASP, SCAN relaxation, 4 runs (20 atoms): from 6.5 min (49 k-points, 3 steps) to 37 min (16 k-points, 12 steps) on 16 vCPUs (AMD EPYC), summing to 64 min.", "VASP, SCAN single point with band energies (20 atoms, 25 k-points, bands at 108 k-points): 15 min on 16 vCPUs (AMD EPYC).", "Together these used 22 vCPU-hours."]}}